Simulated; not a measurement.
{"formula": "Au2SCl2", "space_group": "P-1", "property": "Bader charges", "method": {"name": "r²SCAN+rVV10, with Bader's analysis of the density", "program": "our DFT code", "known_error": "In our tests on over 100 crystals, our DFT code's and VASP's mean charges of an element differed by 0.01 e in the median, and by about 0.3 e at most, in perchlorates, where our DFT code's match a calculation with all the electrons."}, "notes": ["Sites are numbered by element in the order of the structure's list, and are given only where an element's atoms differ by 0.05 e or more.", "A Bader charge is not an oxidation state: in a salt it's usually smaller, and in an alloy it also counts how the atoms share the space.", "Our own script averages the atoms' charges, and gives any maximum of the density on a bond between two like atoms of a non-metal or metalloid to those atoms.", "The values leave out spin–orbit coupling."], "caution": "The crystal's structure or ground state is in some doubt; see the notes after the results.", "values": {"mean_charges_e": {"Au": 0.47, "S": -0.14, "Cl": -0.4}, "charges_of_unlike_sites_e": {"Au1": 0.51, "Au2": 0.43, "Cl1": -0.43, "Cl2": -0.36}, "mean_basin_volumes_Å3": {"Au": 20.9, "S": 18.1, "Cl": 25.6}}, "structure": {"cell": {"a": 3.554, "b": 7.143, "c": 9.097, "alpha": 83.76, "beta": 78.68, "gamma": 79.69}, "sites": [["Au", "2i", 0.0806, 0.3658, 0.3312], ["Au", "2i", 0.2347, 0.7427, 0.9946], ["S", "2i", 0.4037, 0.5061, 0.8274], ["Cl", "2i", 0.0622, 0.9616, 0.1816], ["Cl", "2i", 0.4242, 0.7637, 0.5023]], "relaxed_in": "r²SCAN+rVV10", "starting_structure": "a calculated one from the Alexandria database"}, "ground_state": {"method": "r²SCAN+rVV10", "program": "our DFT code", "energy_above_hull_meV_per_atom": 0, "magnetic_order": "none"}, "notes_on_the_results": {"notes": ["The remaining notes are on the crystal's structure and ground state.", "In r²SCAN+rVV10, a gap as narrow as this crystal's is often half the real one, or less."]}, "run_times": {"this_property": ["Our DFT code, r²SCAN+rVV10 single point with Bader charges (10 atoms, 198 k-points): 17 s on 16 vCPUs (Intel Xeon)."]}}